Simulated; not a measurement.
{"formula": "YBiO4", "space_group": "C2/c", "property": "phonon spectrum", "method": {"name": "harmonic phonons by finite displacements in r²SCAN", "program": "The DFT code for the forces and phonopy 4.13 for the interpolation, with our own scripts for the force constants and sums", "known_error": "In our tests of r²SCAN on insulators without moments, the highest optical frequency at Γ, without any longitudinal shift, was typically 1.3% from the measured one (91 crystals) and the entropy at 298 K 1.2% (62), with nine in ten within about 6 and 4%, but one soft polar mode was 30% too low."}, "notes": ["The force constants are from frozen waves at 6 distinct wavevectors, on a superlattice that is at least 10 Å across.", "The LO–TO splitting is from Born charges and ε∞ found by perturbation theory with r²SCAN.", "The optical frequencies at Γ are without the shift of the longitudinal modes.", "The sums over the modes are given whether or not the crystal survives to each temperature, and leave out anharmonicity and thermal expansion.", "An instability between the calculated wavevectors could be missed, as could a weak one to a uniform strain.", "The Debye temperature is that of a Debye spectrum with the same mean frequency, and can lie far from the usual one, which rests on the sound waves.", "The dispersion's lines are in the reciprocal axes of the conventional cell, and run from Γ up to the wave that doubles the primitive cell. A point with * is interpolated, which is least sure for the lowest branches, and can make a real mode imaginary. At ζ = 0 the longitudinal modes have their shift for that direction.", "Wavevectors q are in the reciprocal axes of the conventional cell. After ≡ comes the shortest equivalent one.", "The vibrations are calculated without spin–orbit coupling, which can shift them with such heavy atoms.", "The remaining notes are on the crystal's structure and ground state.", "The gap in r²SCAN is typically 20 to 30% too narrow, by our tests."], "values": {"has_imaginary_modes": false, "highest_frequency_cm-1": 665, "optical_frequencies_at_gamma_cm-1": [97, 104, 128, 137, 141, 150, 186, 199, 204, 209, 216, 221, 222, 257, 289, 296, 298, 349, 357, 370, 370, 382, 436, 454, 481, 523, 552, 571, 574, 600, 610, 628, 641], "highest_longitudinal_frequency_at_gamma_cm-1": 651, "frequencies_at_zone_boundary_cm-1": {"q = (1/2, 1/2, 1/2)": [53, 70, 108, 108, 117, 143, 146, 160, 173, 177, 180, 194, 212, 224, 244, 277, 280, 303, 304, 319, 326, 353, 373, 390, 436, 438, 454, 487, 539, 542, 574, 579, 588, 614, 639, 664], "q = (1, 0, 0) ≡ (0, 1, 0)": [56, 61, 87, 93, 100, 117, 139, 145, 165, 169, 172, 186, 187, 215, 228, 248, 257, 288, 289, 310, 357, 358, 378, 410, 417, 429, 483, 484, 505, 573, 577, 582, 601, 628, 641, 645], "q = (1/2, 1/2, 0)": [67, 76, 92, 102, 116, 132, 147, 156, 165, 175, 186, 193, 201, 220, 238, 239, 271, 300, 304, 328, 349, 350, 374, 397, 419, 432, 445, 484, 522, 564, 580, 582, 612, 617, 643, 645], "q = (0, 0, 1/2)": [75, 75, 96, 96, 129, 129, 141, 141, 175, 175, 214, 214, 220, 220, 276, 276, 308, 308, 323, 323, 332, 332, 395, 395, 427, 427, 464, 464, 543, 543, 563, 563, 610, 610, 646, 646], "q = (1, 0, 1/2)": [86, 86, 95, 95, 119, 119, 144, 144, 178, 178, 196, 196, 228, 228, 244, 244, 299, 299, 315, 315, 381, 381, 396, 396, 438, 438, 445, 445, 542, 542, 574, 574, 598, 598, 645, 645]}, "dispersion_cm-1": {"(ζ, 0, 0)": {"ζ = 0": [0, 0, 0, 97, 104, 131, 137, 141, 186, 194, 199, 207, 209, 216, 221, 222, 257, 289, 296, 298, 349, 369, 369, 382, 412, 436, 454, 523, 551, 552, 571, 600, 610, 620, 628, 641], "ζ = 1/2*": [67, 70, 95, 100, 125, 128, 141, 153, 169, 179, 190, 193, 206, 215, 222, 245, 278, 280, 317, 327, 339, 366, 379, 390, 425, 427, 445, 490, 513, 574, 576, 582, 613, 618, 637, 648], "ζ = 1": [56, 61, 87, 93, 100, 117, 139, 145, 165, 169, 172, 186, 187, 215, 228, 248, 257, 288, 289, 310, 357, 358, 378, 410, 417, 429, 483, 484, 505, 573, 577, 582, 601, 628, 641, 645]}, "(0, ζ, 0)": {"ζ = 0": [0, 0, 0, 97, 104, 128, 140, 141, 150, 186, 199, 204, 209, 216, 222, 239, 280, 289, 296, 298, 349, 357, 370, 382, 436, 454, 481, 487, 524, 552, 574, 586, 600, 628, 641, 644], "ζ = 1/2*": [37, 39, 68, 98, 104, 115, 135, 142, 155, 170, 196, 199, 205, 211, 225, 242, 270, 287, 291, 326, 333, 357, 360, 405, 432, 440, 483, 486, 511, 566, 573, 585, 601, 628, 639, 646], "ζ = 1": [56, 61, 87, 93, 100, 117, 139, 145, 165, 169, 172, 186, 187, 215, 228, 248, 257, 288, 289, 310, 357, 358, 378, 410, 417, 429, 483, 484, 505, 573, 577, 582, 601, 628, 641, 645]}, "(0, 0, ζ)": {"ζ = 0": [0, 0, 0, 97, 104, 137, 141, 145, 159, 186, 199, 207, 209, 216, 221, 257, 265, 289, 296, 298, 349, 367, 369, 382, 382, 436, 454, 523, 552, 553, 571, 600, 610, 626, 628, 641], "ζ = 1/4*": [48, 56, 87, 103, 123, 125, 141, 145, 172, 185, 195, 200, 220, 224, 249, 276, 290, 293, 300, 306, 340, 356, 379, 394, 394, 435, 454, 493, 545, 556, 563, 585, 611, 614, 638, 650], "ζ = 1/2": [75, 75, 96, 96, 129, 129, 141, 141, 175, 175, 214, 214, 220, 220, 276, 276, 308, 308, 323, 323, 332, 332, 395, 395, 427, 427, 464, 464, 543, 543, 563, 563, 610, 610, 646, 646]}}, "density_of_states": {"bin_width_cm-1": 40, "percent_of_modes": [0, 5, 8, 9, 9, 8, 6, 8, 5, 7, 5, 4, 3, 3, 8, 5, 5]}, "mean_frequency_cm-1": 326, "mean_frequency_by_element_cm-1": {"Y": 183, "Bi": 146, "O": 407}, "debye_temperature_of_the_mean_frequency_K": 626, "widest_gap_cm-1": 0, "zero_point_energy_meV_per_atom": 60.7, "vibrational_free_energy_meV_per_atom": {"50 K": 60, "100 K": 59, "200 K": 48, "298 K": 30, "600 K": -62, "1000 K": -241}, "vibrational_entropy_J_per_K_mol_atoms": {"50 K": 1.5, "100 K": 5.5, "200 K": 14.1, "298 K": 21.3, "600 K": 36.6, "1000 K": 48.8}, "isochoric_heat_capacity_J_per_K_mol_atoms": {"50 K": 3.3, "100 K": 8.7, "200 K": 16.1, "298 K": 19.8, "600 K": 23.4, "1000 K": 24.4}, "isochoric_specific_heat_at_298_K_J_per_g_K": 0.328, "mean_on_site_force_constant_N_per_m": {"Y": 207, "Bi": 429, "O": 179}, "rms_displacement_along_one_axis_at_298_K_Å": {"Y": 0.067, "Bi": 0.064, "O": 0.084}, "rms_displacement_along_one_axis_at_0_K_Å": {"Y": 0.035, "Bi": 0.028, "O": 0.057}, "rms_displacement_by_axis_at_298_K_Å": {"Y": {"a": 0.066, "b": 0.067, "c": 0.07}, "Bi": {"a": 0.061, "b": 0.068, "c": 0.057}, "O": {"a": 0.084, "b": 0.081, "c": 0.088}}}, "structure": {"cell": {"a": 7.217, "b": 11.112, "c": 5.237, "beta": 131.08}, "sites": [["Y", "4e", 0, 0.1353, 0.25], ["Bi", "4e", 0, 0.6034, 0.25], ["O", "8f", 0.1755, 0.2822, 0.6691], ["O", "8f", 0.2466, 0.4721, 0.2342]], "relaxed_in": "r²SCAN", "starting_structure": "a calculated one from the Open Quantum Materials Database"}, "ground_state": {"method": "r²SCAN", "program": "dft", "energy_above_hull_meV_per_atom": 0, "magnetic_order": "none"}, "notes_on_the_results": {"notes": ["The zone's boundary is listed only where a wave doubles the cell. The softest mode there has 77% of its kinetic energy on Bi and 15% on O. O moves furthest.", "The spectrum has no gap wider than 6 cm⁻¹."]}, "run_times": {"this_property": ["r²SCAN single point (12 atoms, 192 k-points): 18 s on 4 vCPUs (AMD EPYC).", "r²SCAN single point, 84 runs: from 9 s (12 atoms, 192 k-points) to 36 s (24 atoms, 96 k-points) on 16 vCPUs (AMD EPYC), summing to 27 min.", "r²SCAN DFPT permittivity and Born charges with their ground state (12 atoms, 144 k-points, further k-points of its own for the field's response): 44 s on 16 vCPUs (AMD EPYC).", "phonopy, phonon spectrum and thermal properties from given force constants (12 atoms): 19 s on 4 vCPUs (Intel Xeon).", "phonopy, phonon density of states from given force constants (12 atoms): 8 s on 4 vCPUs (Intel Xeon).", "phonopy, phonon dispersion from given force constants (12 atoms): 2 s on 4 vCPUs (Intel Xeon).", "Together these used 7.4 vCPU-hours."]}}